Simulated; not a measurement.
{"formula": "CuAlTeSe", "space_group": "I2_12_12_1", "property": "refractive index and optical absorption", "method": {"name": "r²SCAN by independent particles, moved to HSE06's gap, without excitons, local fields, phonons or spin–orbit coupling", "program": "dft", "known_error": "In our tests on 54 crystals with direct gaps over 1.2 eV, it missed the refractive index measured below the gap by 3% on average, while Abbe numbers were about a quarter too high, and absorption near the edge was often only half the measured."}, "notes": ["If p, d or f levels of Te form a band edge, spin–orbit coupling mixes them, which can shrink the spread between polarisations.", "The onsets share the error of HSE06's gap. In our tests on 80 compounds of Cu or Ag, HSE06 missed the measured gap by 0.35 eV on average, and was usually too narrow.", "The remaining notes are on the crystal's structure and ground state.", "r²SCAN puts Cu's and Ag's filled d levels too high, so such a compound's gap is typically 0.6 to 1.1 eV too narrow, and can close.", "With spin–orbit coupling a gap in r²SCAN is usually too narrow, so it needn't be nearer the real one than the gap without."], "caution": "Some of these results are doubtful; see the notes after them.", "structure": {"cell": {"a": 5.835, "b": 5.831, "c": 11.495}, "sites": [["Cu", "4c", 0, 0.25, 0.1362], ["Al", "4c", 0, 0.25, 0.6341], ["Te", "4b", 0.25, 0.0091, 0], ["Se", "4a", 0.7447, 0, 0.25]], "relaxed_in": "r²SCAN", "starting_structure": "a calculated one from the Open Quantum Materials Database"}, "values": {"refractive_index_at_long_wavelengths": 2.69, "electronic_permittivity": 7.25, "refractive_index_at_589_nm": 2.97, "refractive_index_at_589_nm_by_polarisation": {"along a": 2.96, "along b": 2.96, "along c": 2.99}, "birefringence_at_long_wavelengths": 0.013, "birefringence_at_589_nm": 0.023, "abbe_number": null, "onset_of_direct_absorption_at_1_per_μm_eV": 1.91, "onset_above_band_gap_eV": 0.08, "onset_of_direct_absorption_at_10_per_μm_eV": 3.07, "direct_absorption_at_589_nm_per_μm": 2.2, "efficiency_of_an_ideal_solar_cell_0.5_μm_thick_by_direct_absorption_percent": 22.7}, "ground_state": {"method": "r²SCAN", "program": "dft", "energy_above_hull_meV_per_atom": 26, "magnetic_order": "none"}, "notes_on_the_results": {"notes": ["Every transition is moved up by 0.62 eV, which makes the least direct gap 1.83 eV, as in HSE06. That is also its band gap.", "The transition across r²SCAN's least direct gap, at Γ, is allowed: its Kane energy 2|p|²/m is 2.67 eV, as a mean over polarisations (0.00 along a, 3.3 along b and 4.7 along c). That is summed over the 2 transitions within about 0.03 eV of the lowest. Another strong transition lies only 0.09 eV higher, and isn't counted.", "Some polarisation reaches 1 per μm at 1.87 eV, and at 1.97 eV all of them do, a spread of 0.09 eV. By axis, it is first reached at 1.97 eV along a, 1.88 eV along b and 1.87 eV along c.", "Up to 9 eV, the mean ε₂, smoothed, has peaks of 10 at 4.6 eV and 13 at 6.6 eV.", "Light of 589 nm lies above the direct gap, so the index there is the real part of a complex one, which we haven't tested and which can change fast with the wavelength. The mean index rises by 0.1233 from 656 to 486 nm, for an Abbe number of 16.0, which doesn't count, since the crystal absorbs at or near those wavelengths.", "Sunlight (AM1.5G) offers 18.9 mA/cm² above the band gap of 1.83 eV, of which a film 500 nm thick on a mirror, with no reflection at its front, absorbs 16.2. With only the radiative loss of a perfect absorber with that gap, a film's efficiency would be 22.7%.", "Spin–orbit coupling, which is left out, narrows the least direct gap by 0.15 eV, and may move the onsets by as much. The absorption at 589 nm could then be much stronger."]}, "run_times": {"this_property": ["HSE06 single point with band energies (8 atoms, 75 k-points, bands at 2 k-points): 31 s on 16 vCPUs (AMD EPYC).", "r²SCAN single point with independent-particle optics, 2 runs (8 atoms, 96 k-points): 19 s (1 k-point for the optics, 13 empty bands) and 3.7 min (37 empty bands) on 4 vCPUs (AMD EPYC).", "Together these used 24 vCPU-minutes."]}}